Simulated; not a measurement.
{"formula": "Ca2BiO2(AsO4)", "space_group": "Cmc2_1", "property": "refractive index and optical absorption", "method": {"name": "r²SCAN with spin–orbit coupling, by independent particles, with the shift that would give HSE06's gap without the coupling, and without excitons, local fields or phonons", "program": "dft", "known_error": "In our tests it missed 15 measured gaps of compounds of Tl, Pb or Bi by 0.4 eV on average, mostly too low, and eight refractive indices were 4% too high."}, "notes": ["Each transition is smeared by 0.1 eV, which limits how well an onset is placed.", "Local fields, which are strong in a molecule or a molecular ion, would lower the index most along its bonds, and can halve the birefringence.", "The remaining notes are on the crystal's structure and ground state.", "With spin–orbit coupling a gap in r²SCAN is usually too narrow, so it needn't be nearer the real one than the gap without."], "structure": {"cell": {"a": 8.872, "b": 11.927, "c": 5.553}, "sites": [["Ca", "8b", 0.1973, 0.1061, 0], ["Bi", "4a", 0, 0.4099, 0.0096], ["As", "4a", 0, 0.1821, 0.4561], ["O", "4a", 0, 0.0522, 0.3276], ["O", "4a", 0, 0.1823, 0.7599], ["O", "8b", 0.1523, 0.4977, 0.7498], ["O", "8b", 0.1566, 0.2447, 0.344]], "relaxed_in": "r²SCAN", "starting_structure": "a measured one from the Crystallography Open Database"}, "values": {"refractive_index_at_long_wavelengths": 1.91, "electronic_permittivity": 3.64, "refractive_index_at_589_nm": 1.95, "refractive_index_at_589_nm_by_polarisation": {"along a": 1.95, "along b": 1.89, "along c": 2.01}, "birefringence_at_long_wavelengths": 0.102, "birefringence_at_589_nm": 0.115, "abbe_number": 30, "onset_of_direct_absorption_at_1_per_μm_eV": 4.57, "onset_above_band_gap_eV": 0.39, "onset_of_direct_absorption_at_10_per_μm_eV": 5.2, "direct_absorption_at_589_nm_per_μm": 0, "efficiency_of_an_ideal_solar_cell_0.5_μm_thick_by_direct_absorption_percent": 0.0}, "ground_state": {"method": "r²SCAN", "program": "dft", "energy_above_hull_meV_per_atom": 0, "magnetic_order": "none"}, "notes_on_the_results": {"notes": ["Every transition is moved up by 0.73 eV, which without the coupling would make the least direct gap 4.58 eV, as in HSE06. The coupling narrows r²SCAN's least direct gap by 0.39 eV, to 3.46 eV, which the shift makes 4.19 eV. It narrows r²SCAN's band gap by 0.35 eV, and the same change turns the 4.53 eV in HSE06 into 4.17 eV.", "Direct absorption that is under 1 per μm, but can still matter in a thick piece, begins at the least direct gap of 4.19 eV.", "Some polarisation reaches 1 per μm at 4.28 eV, and at 5.04 eV all of them do, a spread of 0.76 eV. By axis, it is first reached at 5.04 eV along a, 4.28 eV along b and 4.54 eV along c. In between, the strongest absorption falls back to 0.88 per μm, at 4.52 eV.", "Up to 11 eV, the mean ε₂, smoothed, has peaks of 3.8 at 5.5 eV and 4.3 at 8.9 eV.", "Without the coupling, by the same functional and shift, absorption would reach 1 per μm at 4.85 eV, which is 0.32 eV above its band gap of 4.53 eV; the spread between polarisations would be 0.85 eV; the index at 589 nm would be 1.94; the Abbe number would be 33.0; a film's efficiency would be 0.0%.", "The remaining notes are on the crystal's structure and ground state.", "Without spin–orbit coupling, a wide gap in r²SCAN of an oxide of Bi is typically within about 10% of the measured edge of absorption."]}, "run_times": {"this_property": ["r²SCAN single point (20 atoms, 36 k-points): 14 s on 4 vCPUs (AMD EPYC).", "HSE06 single point with band energies (20 atoms, 36 k-points, bands at 2 k-points): 56 s on 16 vCPUs (AMD EPYC).", "r²SCAN+SOC single point with band energies (20 atoms, 36 k-points, with a search for the band edges over many further k-points): 33 s on 16 vCPUs (AMD EPYC).", "r²SCAN+SOC single point with independent-particle optics (20 atoms, 64 k-points, 1,728-point k-mesh for the optics, 166 empty bands): 27 min on 32 vCPUs (AMD EPYC).", "r²SCAN single point with independent-particle optics (20 atoms, 64 k-points, 1,728-point k-mesh for the optics, 83 empty bands): 4.3 min on 16 vCPUs (AMD EPYC).", "r²SCAN single point with independent-particle optics (20 atoms, 75 k-points, 83 empty bands): 7.9 min on 4 vCPUs (AMD EPYC).", "Together these used 17 vCPU-hours."]}}